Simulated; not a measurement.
{"formula": "SrCu2F8", "space_group": "I422", "property": "phonon spectrum", "method": {"name": "harmonic phonons by finite displacements in r²SCAN", "program": "Our DFT code for the forces and phonopy 4.13 for the interpolation, with our own scripts for the force constants and sums", "known_error": "In our tests of r²SCAN, 11 of 136 crystals with a measured structure had an imaginary mode, and in 7 crystals whose lowest mode was at 20i to 73i cm⁻¹, VASP's lay within 9 cm⁻¹ of it."}, "notes": ["The force constants are from frozen waves at 4 distinct wavevectors, on a superlattice that is at least 10 Å across.", "The LO–TO splitting is from Born charges and ε∞ found by perturbation theory in our DFT code with r²SCAN.", "The optical frequencies at Γ are without the shift of the longitudinal modes.", "The zone's boundary is listed only where a wave doubles the cell.", "The dispersion's lines are in the reciprocal axes of the conventional cell, and run from Γ up to the wave that doubles the primitive cell. A point with * is interpolated, which is least sure for the lowest branches, and can make a real mode imaginary. At ζ = 0 the longitudinal modes have their shift for that direction. A mode with * that lies below the lowest calculated one may be the interpolation's own error.", "A negative frequency is an imaginary one.", "Wavevectors q are in the reciprocal axes of the conventional cell.", "The remaining notes are on the crystal's structure and ground state.", "In our tests on oxides and fluorides of Cu or Ag that is beyond divalent, the gap in r²SCAN was typically 45 to 65% narrower than HSE06's, which may itself be too wide."], "caution": "Some of these results are doubtful; see the notes after them.", "values": {"has_imaginary_modes": true, "most_imaginary_frequency_cm-1": -46, "most_imaginary_at": "q = (0, 0, 1)", "highest_frequency_cm-1": 714, "optical_frequencies_at_gamma_cm-1": [-35, -35, 33, 110, 110, 144, 154, 154, 156, 176, 176, 194, 233, 252, 278, 288, 288, 308, 309, 310, 317, 317, 523, 523, 582, 586, 657, 666, 666, 671], "highest_longitudinal_frequency_at_gamma_cm-1": 714, "frequencies_at_zone_boundary_cm-1": {"q = (0, 0, 1)": [-46, -46, 25, 70, 70, 88, 88, 94, 128, 128, 153, 156, 196, 196, 196, 240, 256, 283, 287, 287, 307, 310, 316, 318, 318, 521, 521, 582, 584, 658, 670, 670, 714], "q = (1/2, 1/2, 0)": [-38, 21, 35, 58, 83, 85, 88, 102, 119, 120, 154, 182, 187, 189, 214, 220, 240, 287, 294, 295, 298, 309, 313, 321, 321, 520, 533, 582, 583, 663, 666, 670, 684], "q = (1/2, 0, 1/2)": [-24, -18, 43, 58, 76, 89, 99, 102, 114, 133, 144, 166, 176, 203, 207, 228, 239, 283, 289, 297, 298, 314, 317, 322, 325, 523, 526, 581, 582, 665, 666, 677, 686]}, "dispersion_cm-1": {"(ζ, 0, 0)": {"ζ = 0": [-35, -35, 0, 0, 0, 33, 110, 122, 144, 154, 156, 159, 176, 183, 194, 233, 252, 278, 288, 308, 309, 310, 311, 317, 328, 523, 525, 582, 586, 657, 666, 671, 694], "ζ = 1/2*": [-26, -15, 55, 56, 69, 89, 91, 113, 117, 120, 150, 166, 178, 202, 205, 230, 237, 280, 294, 296, 299, 314, 316, 323, 325, 521, 527, 580, 583, 665, 673, 673, 685], "ζ = 1": [-46, -46, 25, 70, 70, 88, 88, 94, 128, 128, 153, 156, 196, 196, 196, 240, 256, 283, 287, 287, 307, 310, 316, 318, 318, 521, 521, 582, 584, 658, 670, 670, 714]}, "(ζ, ζ, 0)": {"ζ = 0": [-35, -35, 0, 0, 0, 33, 110, 122, 144, 154, 156, 159, 176, 183, 194, 233, 252, 278, 288, 308, 309, 310, 311, 317, 328, 523, 525, 582, 586, 657, 666, 671, 694], "ζ = 1/4*": [-24, -18, 27, 42, 63, 73, 102, 110, 118, 145, 146, 171, 179, 189, 211, 219, 246, 287, 291, 297, 305, 308, 317, 319, 323, 520, 528, 582, 585, 663, 666, 668, 689], "ζ = 1/2": [-38, 21, 35, 58, 83, 85, 88, 102, 119, 120, 154, 182, 187, 189, 214, 220, 240, 287, 294, 295, 298, 309, 313, 321, 321, 520, 533, 582, 583, 663, 666, 670, 684]}, "(0, 0, ζ)": {"ζ = 0": [-35, -35, 0, 0, 0, 33, 110, 110, 154, 154, 156, 164, 176, 176, 194, 252, 263, 279, 288, 288, 308, 309, 310, 317, 317, 523, 523, 582, 586, 657, 666, 666, 714], "ζ = 1/2*": [-46, -38, 29, 37, 49, 62, 95, 118, 127, 143, 154, 162, 188, 189, 195, 246, 259, 281, 287, 288, 307, 309, 314, 315, 319, 520, 524, 582, 585, 657, 667, 669, 714], "ζ = 3/4*": [-47, -43, 26, 54, 69, 84, 85, 106, 124, 135, 154, 158, 194, 194, 195, 242, 256, 282, 287, 287, 307, 310, 315, 316, 319, 520, 523, 582, 585, 658, 669, 670, 714], "ζ = 1": [-46, -46, 25, 70, 70, 88, 88, 94, 128, 128, 153, 156, 196, 196, 196, 240, 256, 283, 287, 287, 307, 310, 316, 318, 318, 521, 521, 582, 584, 658, 670, 670, 714]}}, "density_of_states": {"bin_width_cm-1": 40, "percent_of_modes": [2, 8, 11, 7, 9, 7, 2, 19, 5, 0, 0, 0, 0, 6, 6, 0, 9, 3], "percent_imaginary": 5.9}, "mean_frequency_cm-1": null, "zero_point_energy_meV_per_atom": null, "vibrational_entropy_J_per_K_mol_atoms": null, "isochoric_heat_capacity_J_per_K_mol_atoms": null}, "structure": {"cell": {"a": 5.426, "c": 10.891}, "sites": [["Sr", "2a", 0, 0, 0], ["Cu", "4d", 0, 0.5, 0.25], ["F", "16k", 0.1596, 0.3334, 0.8626]], "relaxed_in": "r²SCAN", "starting_structure": "a calculated one, made by putting other elements into a structure from the Materials Project or the Crystallography Open Database and relaxing it with the learned potential PET-OMat"}, "ground_state": {"method": "r²SCAN", "program": "our DFT code", "energy_above_hull_meV_per_atom": 61, "magnetic_order": "none"}, "notes_on_the_results": {"notes": ["There are imaginary modes at 4 of the 4 wavevectors that were calculated. The lowest calculated mode is 46i cm⁻¹ at the zone-boundary point q = (0, 0, 1). It has 91% of its kinetic energy on F. F moves furthest. So the crystal would distort at 0 K, unless zero-point motion prevents it. Heat can make such a structure stable, which harmonic phonons can't show.", "The sums over the modes don't count as values, since they need every mode to be real. With every imaginary mode, which is 5.9% of all, taken as a real one of the same size, the sums over the zone give a mean frequency of 287 cm⁻¹, a zero-point energy of 53.4 meV per atom, and at 298 K an entropy of 27.8 and a heat capacity of 20.5 J/(K·mol of atoms). The lowest gap in the spectrum runs from 263 to 278 cm⁻¹.", "The remaining notes are on the crystal's structure and ground state.", "Another structure of this formula, one from Alexandria in space group C2, lies 7 meV per atom below the crystal."]}, "run_times": {"this_property": ["Our DFT code, r²SCAN single point, 11 runs (11 atoms, 128 k-points): 14 to 23 s each on 4 vCPUs (AMD EPYC), summing to 3.8 min.", "Our DFT code, r²SCAN single point, 31 runs (22 atoms, 64 k-points): 8 to 21 s each on 16 vCPUs (AMD EPYC), summing to 7.7 min.", "Our DFT code, r²SCAN DFPT permittivity and Born charges with their ground state (11 atoms, 5×5×5 k-mesh, further k-points of its own for the field's response): 12 s on 16 vCPUs (AMD EPYC).", "phonopy, phonon spectrum and thermal properties from given force constants (11 atoms): 3 s on 4 vCPUs (AMD EPYC).", "phonopy, phonon density of states from given force constants (11 atoms): 2 s on 4 vCPUs (AMD EPYC).", "phonopy, phonon dispersion from given force constants (11 atoms): 2 s on 4 vCPUs (AMD EPYC).", "Together these used 2.4 vCPU-hours."]}}